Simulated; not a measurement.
{"formula": "Li2ClF", "space_group": "P4/nmm", "property": "Bader charges", "method": {"name": "r²SCAN, with Bader's analysis of the density", "program": "our DFT code", "known_error": "In our tests on over 100 crystals, our DFT code's and VASP's mean charges of an element differed by 0.01 e in the median, and by about 0.3 e at most, in perchlorates, where our DFT code's match a calculation with all the electrons."}, "notes": ["A Bader charge is not an oxidation state: in a salt it's usually smaller, and in an alloy it also counts how the atoms share the space.", "Our own script averages the atoms' charges, and gives any maximum of the density on a bond between two like atoms of a non-metal or metalloid to those atoms.", "The remaining notes are on the crystal's structure and ground state.", "The gap of a halide in r²SCAN is typically 25 to 35% too narrow, by our tests."], "structure": {"origin_choice": 2, "cell": {"a": 3.641, "c": 7.669}, "sites": [["Li", "2a", 0.75, 0.25, 0], ["Li", "2c", 0.25, 0.25, 0.3367], ["Cl", "2c", 0.25, 0.25, 0.6663], ["F", "2c", 0.25, 0.25, 0.0791]], "relaxed_in": "r²SCAN", "starting_structure": "a calculated one from the Alexandria database"}, "values": {"mean_charges_e": {"Li": 0.91, "Cl": -0.9, "F": -0.93}, "mean_basin_volumes_Å3": {"Li": 3.3, "Cl": 29.8, "F": 14.6}}, "ground_state": {"method": "r²SCAN", "program": "our DFT code", "energy_above_hull_meV_per_atom": 28, "magnetic_order": "none"}, "run_times": {"this_property": ["Our DFT code, r²SCAN single point with Bader charges (8 atoms, 384 k-points): 11 s on 4 vCPUs (Intel Xeon)."]}}